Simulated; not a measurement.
{"series": "Selective deposition: each precursor, with no inhibitor, on two surfaces. The first is bare Ru(0001), and the second is hydroxylated monoclinic ZrO₂(-111), with 4.5 bridging OH per nm²", "what_changes": "the precursor", "about": "These values are gathered from the members' own records, and the series may have further members that aren't given here. A pair of members is compared in the methods that have both. The methods disagree on it if two put it in opposite orders, each by more than any stated margin, and it's otherwise too close to tell if one is within that margin. Signs are counted likewise. A percentage is null where the mean size is within the margin. Agreement between methods doesn't show that they're right.", "quantities": [{"quantity": "log₁₀ of the precursor's uptake on the first surface over that on the second, at 250 °C", "methods_and_checks": ["Plane-wave PAW DFT, on periodic slabs. Learned potentials quenched any glass and proposed the poses and paths, and r²SCAN+rVV10 refined the lowest, so it gives the structures, bond lengths and charges. The other functionals' energies are single points on those structures, with hybrids only where the slab has a gap. A lower pose or path may exist, and only a few sorts of first reaction were searched. Rates are by transition-state theory, with the precursor at 10 Pa, and some vibrations only estimated. They can't exceed the collisions, so methods that reach that limit agree whatever their barriers. The precursor's uptake is how often an empty site gains it for at least a second. Where the bound molecule stays that long, every collision is assumed to count, less any that a calculated saddle before that state turns back. Otherwise it's the collisions times the chance of its likeliest reaction that leaves its central atom there. It has a range where a product can fall back or carry that atom off, or where the whole molecule, if it ignored its neighbours, would fill most sites but leaves within a second, as the further step that uses that state up takes a second or no time. Where r²SCAN+rVV10 has a by-product leave within that second, its calculated exit is the further step, and gives no range. A method that gives a member such a range has no value for it, so the tallies leave it out, and can overstate the agreement. An H that splits off on a metal is assumed not to return. rev-vdW-DF2 and optB88-vdW are close kin, so their agreement shows little. A star marks what is bound to the surface, and ·H a molecule or ligand that has taken up a hydrogen. This method's transition states missed our check against measurements: r²SCAN+rVV10 put 18 of 19, mostly of small molecules on silicon and metals, lower against the gas than experiments do, and was off by 0.38 eV on average (76% of their mean size, or 3.7 decades in a rate at 250 °C), and rev-vdW-DF2 by 0.30 eV (59%). A second check judged r²SCAN+rVV10's mean errors by pass marks that we fixed beforehand. Its measurements are mostly of small molecules, and its desorptions mostly of weakly bound ones, near 200 K. The 55 free-energy barriers to desorption from metals were 22% off, mostly too high, which passes, but is no better than guessing one value for all (rev-vdW-DF2 was 30% off, mostly too low, and misses). Without Au and Ag r²SCAN+rVV10's error is 32%, which would miss. The 31 on bare oxides and graphite were 18% off, which passes (rev-vdW-DF2 was 29% off, and misses). The 20 prefactors of desorption were 1.5 decades off, mostly too high, which only just passes, but is no better than guessing one value for all. The 16 free-energy barriers to a first reaction on metals were 26% off, mostly too low, which misses (rev-vdW-DF2 was 26% off, mostly too low, and misses). The 14 free-energy barriers to a layer's decomposition on metals were 51% off, mostly too high, which misses, and is no better than guessing one value for all (rev-vdW-DF2 was 50% off, and misses). The worst was four times too high, in a perfect layer that left its fragments no free site, and 3 more layers gave no value. The 10 chances that a precursor reacts at a collision were 4.2 decades off, too high in 8, which misses, and is no better than guessing one value for all (rev-vdW-DF2 was 4.0 decades off, too high in 8, and misses). About half of those references are our estimates from the dose that saturates a face, whereas the calculation is for its best site. The 12 chances that H₂ or CH₄ reacts at a collision with a metal were 1.6 decades off, too high in 12, which passes (rev-vdW-DF2 was 1.0 decades off, too high in 10, and passes). The 43 full layers' densities were 27% off, which misses. On metals the outcome was right for 42 of 43 molecules that react on heating, and 18 of 27 that leave whole, which misses. Another 5 of its slowest cases hadn't ended. No rate was checked for a precursor of Mo, Ru or Hf, on a native oxide, or for any precursor on a layer. Such calculations failed our test of whether they predict a measured selectivity. A kinetic rule, which we fixed beforehand, turned their energies into a call of growth on one surface, on the other, or with no selectivity. It was right for 22 of 50 published cases (44%), where always saying “no selectivity” is right for 25. Of the 25 selective cases it got 6 and had 3 backwards, and it called 9 of the other 25 selective. Where all the functionals agreed it was right for 19 of 38. On 24 further cases it got 11, as does that same guess. This tests the slabs, the energies and that rule together, and says nothing of any one energy's accuracy. The simpler comparisons of rates that are given here weren't tested themselves, and neither they nor the methods' agreement should be read as a forecast of whether or where a film grows. Each surface is one small, ideal patch, which is taken to stay as it is. A rate is that of the most reactive site that was found, however scarce, so a face with few such sites can seem as reactive as one with many. Steps, grain boundaries, dirt, later reactions, the precursor's decomposition in the gas and the growth of nuclei are left out, so a ratio of first steps' rates isn't a film's selectivity."], "members": [{"member": "Ru(C₆H₆)(chd) [(benzene)(1,3-cyclohexadiene)ruthenium]", "note": "By r²SCAN+rVV10, on Ru(0001) the precursor binds by 4.0 eV and stays, and is assumed to be taken up at every collision, which is an upper limit, as any barrier on its way in is left out. On Ru(0001) its bound state already has a bond far longer than in the gas, and so is partly reacted. On ZrO₂ the precursor is taken up by reacting (Ru(C₆H₆)(chd) → Ru(C₆H₆)* + chd), at under 10^-10 s⁻¹, or at about 10^-5 s⁻¹ if the product of another path (O–H* + Ru(C₆H₆)(chd) → O–Ru(C₆H₆)(chd·H)*), which can fall back, is used up at once. On ZrO₂ that reaction may have an easier way than the one that is given, so the rate may be too low. Its calculated uptake is at least tenfold faster on Ru(0001) by all 3 methods. Its binding on Ru(0001) has these doubts. The bound molecule comes within 2.1 Å of its periodic image, so its energy includes that contact. The bound molecule has a bond far longer than in the gas (Ru–C, by 113%), so it's only loosely called whole. Its binding, and the barriers that count from it, are those of a molecule that has already opened or partly come apart. Its binding on ZrO₂ has these doubts. "}, {"member": "Ru(EtCp)(NC₄H₄) [(ethylcyclopentadienyl)(pyrrolyl)ruthenium]", "note": "By r²SCAN+rVV10, on Ru(0001) the precursor binds by 4.4 eV and stays, and is assumed to be taken up at every collision, which is an upper limit, as any barrier on its way in is left out. On Ru(0001) its bound state already has a bond far longer than in the gas, and so is partly reacted. On ZrO₂ the precursor is taken up by reacting (O–H* + Ru(EtCp)(NC₄H₄) → O–Ru(EtCp)* + pyrrole), at about 10^0 s⁻¹, or at about 10^4 s⁻¹ if the whole molecule, which fills most sites but leaves within a second, is used up at once. On ZrO₂ part of that reaction's way has no calculated top, so the rate may be too high. On ZrO₂ that reaction may have an easier way than the one that is given, so the rate may be too low. Its calculated uptake is left undecided between the two by r²SCAN+rVV10 and optB88-vdW, but at least tenfold faster on Ru(0001) by rev-vdW-DF2. It's over 1 s⁻¹ on both by r²SCAN+rVV10 and optB88-vdW. Its binding on Ru(0001) has these doubts. The bound molecule comes within 2.4 Å of its periodic image, so its energy includes that contact. The bound molecule has a bond far longer than in the gas (Ru–C, by 99%), so it's only loosely called whole. Its binding, and the barriers that count from it, are those of a molecule that has already opened or partly come apart. Its reaction on ZrO₂ has these doubts. A stretch of its way has no located saddle, and a higher one may lie there. A path with a saddle 0.85 eV lower was passed over, for its poorer product or its other stages.", "rev-vdW-DF2": 6.4}, {"member": "Ru(EtCp)(dmpd) [(2,4-dimethylpentadienyl)(ethylcyclopentadienyl)ruthenium]", "note": "By r²SCAN+rVV10, on Ru(0001) the precursor binds by 3.2 eV and stays, and is assumed to be taken up at every collision, which is an upper limit, as any barrier on its way in is left out. On Ru(0001) its bound state already has a bond far longer than in the gas, and so is partly reacted. On ZrO₂ the precursor is taken up by reacting (O–H* + Ru(EtCp)(dmpd) → O–Ru(EtCp)* + Hdmpd), at about 10^-5 s⁻¹. Its calculated uptake is at least tenfold faster on Ru(0001) by all 3 methods. Its binding on Ru(0001) has these doubts. The bound molecule comes within 2.5 Å of its periodic image, so its energy includes that contact. The bound molecule has a bond far longer than in the gas (Ru–C, by 100%), so it's only loosely called whole. Its binding, and the barriers that count from it, are those of a molecule that has already opened or partly come apart.", "r²SCAN+rVV10": 8.9, "rev-vdW-DF2": 10.1, "optB88-vdW": 7.2}, {"member": "Ru(EtCp)₂ [bis(ethylcyclopentadienyl)ruthenium]", "note": "By r²SCAN+rVV10, on Ru(0001) the precursor binds by 3.2 eV and stays, and is assumed to be taken up at every collision, which is an upper limit, as any barrier on its way in is left out. On Ru(0001) its bound state already has a bond far longer than in the gas, and so is partly reacted. On ZrO₂ the precursor is taken up by reacting (O–H* + Ru(EtCp)₂ → O–Ru(EtCp)* + EtCpH), at about 10^-10 s⁻¹. On ZrO₂ part of that reaction's way has no calculated top, so the rate may be too high. Its calculated uptake is at least tenfold faster on Ru(0001) by all 3 methods. Its binding on Ru(0001) has these doubts. The bound molecule comes within 2.3 Å of its periodic image, so its energy includes that contact. The bound molecule has a bond far longer than in the gas (Ru–C, by 114%), so it's only loosely called whole. Its binding, and the barriers that count from it, are those of a molecule that has already opened or partly come apart. Its reaction on ZrO₂ has these doubts. Its rate, and any one energy for its whole equation, let the by-product leave as the product takes its settled form, which has more bonds to the face. No barrier to that was searched for, so the rate is an upper limit.", "r²SCAN+rVV10": 13.8, "rev-vdW-DF2": 14.8, "optB88-vdW": 11.4}, {"member": "Ru(PhEt)(Et-chd) [(1-ethyl-1,4-cyclohexadiene)(ethylbenzene)ruthenium]", "note": "By r²SCAN+rVV10, on Ru(0001) the precursor binds by 3.4 eV and stays, and is assumed to be taken up at every collision, which is an upper limit, as any barrier on its way in is left out. On Ru(0001) its bound state already has a bond far longer than in the gas, and so is partly reacted. On ZrO₂ the precursor is taken up by reacting (O–H* + Ru(PhEt)(Et-chd) → O–Ru(PhEt)(Et-chd·H)* (one of its paths)), at under 10^-10 s⁻¹, or at about 10^-5 s⁻¹ if the product of another path (O–H* + Ru(PhEt)(Et-chd) → O–Ru(PhEt)(Et-chd·H)* (one of its paths)), which can fall back, is used up at once. On ZrO₂ that reaction may have an easier way than the one that is given, so the rate may be too low. Its calculated uptake is at least tenfold faster on Ru(0001) by all 3 methods. Its binding on Ru(0001) has these doubts. The bound molecule comes within 2.3 Å of its periodic image, so its energy includes that contact. The bound molecule has a bond far longer than in the gas (Ru–C, by 91%), so it's only loosely called whole. Its binding, and the barriers that count from it, are those of a molecule that has already opened or partly come apart. Its binding on ZrO₂ has these doubts. Its reaction on ZrO₂ has these doubts. On its path the molecule comes near its periodic image, so the values include that contact. Its reaction energy is that of a lower form of the product, to which no way was calculated."}, {"member": "Ru(acac)₂(CO)₂ [bis(acetylacetonato)dicarbonylruthenium]", "note": "By r²SCAN+rVV10, on Ru(0001) the precursor binds by 4.3 eV and stays, and is assumed to be taken up at every collision, which is an upper limit, as any barrier on its way in is left out. On Ru(0001) its bound state already has a bond far longer than in the gas, and so is partly reacted. On ZrO₂ the precursor is taken up by reacting (Ru(acac)₂(CO)₂ → Ru(acac)(CO)₂* + acac*), at about 10^2 s⁻¹, or at about 10^4 s⁻¹ if the whole molecule, which fills most sites but leaves within a second, is used up at once. On ZrO₂ that uptake is an empty site's, but most sites hold the whole molecule, and so react at about 10^0 s⁻¹. On ZrO₂ part of that reaction's way has no calculated top, so the rate may be too high. Its calculated uptake is left undecided between the two by r²SCAN+rVV10 and optB88-vdW, but at least tenfold faster on Ru(0001) by rev-vdW-DF2. It's over 1 s⁻¹ on both by r²SCAN+rVV10 and optB88-vdW. Its binding on Ru(0001) has these doubts. The bound molecule has a bond far longer than in the gas (Ru–O, by 116%), so it's only loosely called whole. Its binding, and the barriers that count from it, are those of a molecule that has already opened or partly come apart. Its binding on ZrO₂ has these doubts. The bound molecule comes within 2.4 Å of its periodic image, so its energy includes that contact. The face has rearranged under the bound molecule, in that 1 of its Zr–O bonds parted. The binding includes that, and no barrier to it was searched for. The bound molecule has a bond far longer than in the gas (Ru–O, by 90%), so it's only loosely called whole. Its binding, and the barriers that count from it, are those of a molecule that has already opened or partly come apart. D3's coefficients for Ru switch near these structures, by a step of about 0.12 eV for each such atom, so HSE06-D3(BJ)'s values are less sure. Its reaction on ZrO₂ has these doubts. Its saddle is that of one stage of the reaction, and wasn't joined to the reactants and the product, so a higher one may lie on the way. On its path the molecule comes near its periodic image, so the values include that contact. Its reaction energy is that of a lower form of the product, to which no way was calculated.", "rev-vdW-DF2": 6.2}, {"member": "Ru(acac)₃ [tris(acetylacetonato)ruthenium]", "note": "By r²SCAN+rVV10, on Ru(0001) the precursor binds by 4.9 eV and stays, and is assumed to be taken up at every collision, which is an upper limit, as any barrier on its way in is left out. On Ru(0001) its bound state already has a bond far longer than in the gas, and so is partly reacted. On ZrO₂ the precursor is taken up by reacting (O–H* + Ru(acac)₃ → O–Ru(acac)₂* + Hacac), at about 10^0 s⁻¹, or at about 10^2 s⁻¹ if the product of another path (Ru(acac)₃ → RuC₁₅H₂₁O₆*, with new covalent bonds), which can fall back, is used up at once. On ZrO₂ part of that reaction's way has no calculated top, so the rate may be too high. Its calculated uptake is at least tenfold faster on Ru(0001) by all 3 methods. It's over 1 s⁻¹ on both by r²SCAN+rVV10 and optB88-vdW. Its binding on Ru(0001) has these doubts. The bound molecule comes within 2.9 Å of its periodic image, so its energy includes that contact. The bound molecule has a bond far longer than in the gas (Ru–O, by 118%), so it's only loosely called whole. Its binding, and the barriers that count from it, are those of a molecule that has already opened or partly come apart. Its binding on ZrO₂ has these doubts. The lowest pose, at -2.28 eV in r²SCAN+rVV10, has one of the molecule's own bonds open. It isn't taken as the bound molecule, as a reaction's path opens such a bond on its way. That can be easy, and a molecule that settles in that pose is held more firmly, and may face higher barriers, than is given. Its reaction on ZrO₂ has these doubts. Its rate, and any one energy for its whole equation, let the by-product leave as the product takes its settled form, which has more bonds to the face. No barrier to that was searched for, so the rate is an upper limit. On its path the molecule comes near its periodic image, so the values include that contact."}, {"member": "Ru(chd)(CO)₃ [tricarbonyl(1,3-cyclohexadiene)ruthenium]", "note": "By r²SCAN+rVV10, on Ru(0001) the precursor binds by 4.2 eV and stays, and is assumed to be taken up at every collision, which is an upper limit, as any barrier on its way in is left out. On ZrO₂ the precursor is taken up by reacting (Ru(chd)(CO)₃ → Ru(chd)(CO)₂* + CO), at about 10^-6 s⁻¹, or at about 10^-3 s⁻¹ if the product of another path (Ru(chd)(CO)₃ → RuC₉H₈O₃*, with new covalent bonds), which can fall back, is used up at once. Its calculated uptake is at least tenfold faster on Ru(0001) by all 3 methods."}, {"member": "Ru(dmbd)(CO)₃ [tricarbonyl(2,3-dimethylbutadiene)ruthenium]", "note": "By r²SCAN+rVV10, on Ru(0001) the precursor binds by 4.1 eV and stays, and is assumed to be taken up at every collision, which is an upper limit, as any barrier on its way in is left out. On ZrO₂ the precursor is taken up by reacting (Ru(dmbd)(CO)₃ → Ru(dmbd)(CO)₂* + CO), at about 10^-7 s⁻¹, or at about 10^-3 s⁻¹ if the product of another path (Ru(dmbd)(CO)₃ → RuC₉H₁₀O₃*, with new covalent bonds), which can fall back, is used up at once. Its calculated uptake is at least tenfold faster on Ru(0001) by all 3 methods."}, {"member": "Ru(dmpd)₂ [bis(2,4-dimethylpentadienyl)ruthenium]", "note": "By r²SCAN+rVV10, on Ru(0001) the precursor binds by 3.7 eV and stays, and is assumed to be taken up at every collision, which is an upper limit, as any barrier on its way in is left out. On Ru(0001) its bound state already has a bond far longer than in the gas, and so is partly reacted. On ZrO₂ the precursor is taken up by reacting (O–H* + Ru(dmpd)₂ → O–Ru(dmpd)* + Hdmpd), at about 10^-5 s⁻¹. On ZrO₂ part of that reaction's way has no calculated top, so the rate may be too high. Its calculated uptake is at least tenfold faster on Ru(0001) by all 3 methods. Its binding on Ru(0001) has these doubts. The bound molecule comes within 2.5 Å of its periodic image, so its energy includes that contact. The bound molecule has a bond far longer than in the gas (Ru–C, by 91%), so it's only loosely called whole. Its binding, and the barriers that count from it, are those of a molecule that has already opened or partly come apart. Its reaction on ZrO₂ has these doubts. Its rate, and any one energy for its whole equation, let the by-product leave as the product takes its settled form, which has more bonds to the face. No barrier to that was searched for, so the rate is an upper limit.", "r²SCAN+rVV10": 8.8, "rev-vdW-DF2": 10.4, "optB88-vdW": 6.9}, {"member": "Ru(tmm)(CO)₃ [tricarbonyl(trimethylenemethane)ruthenium]", "note": "By r²SCAN+rVV10, on Ru(0001) the precursor binds by 4.2 eV and stays, and is assumed to be taken up at every collision, which is an upper limit, as any barrier on its way in is left out. On Ru(0001) its bound state already has a bond far longer than in the gas, and so is partly reacted. On ZrO₂ the precursor is taken up by reacting (O–H* + Ru(tmm)(CO)₃ → O–Ru(CO)₃(tmm·H)*), at about 10^-7 s⁻¹, or at about 10^-1 s⁻¹ if the product of another path (Ru(tmm)(CO)₃ → RuC₇H₆O₃*, with new covalent bonds), which can fall back, is used up at once. On ZrO₂ that reaction may have an easier way than the one that is given, so the rate may be too low. Its calculated uptake is at least tenfold faster on Ru(0001) by all 3 methods. Its binding on Ru(0001) has these doubts. The bound molecule has a bond far longer than in the gas (Ru–C, by 61%), so it's only loosely called whole. Its binding, and the barriers that count from it, are those of a molecule that has already opened or partly come apart. Its reaction on ZrO₂ has these doubts. A path with a saddle 0.37 eV lower was passed over, for its poorer product or its other stages. Its reaction energy is that of a lower form of the product, to which no way was calculated."}, {"member": "RuCpEt(CO)₂ [dicarbonyl(cyclopentadienyl)(ethyl)ruthenium]", "note": "By r²SCAN+rVV10, on Ru(0001) the precursor binds by 3.2 eV and stays, and is assumed to be taken up at every collision, which is an upper limit, as any barrier on its way in is left out. On ZrO₂ the precursor is taken up by reacting (O–H* + RuCpEt(CO)₂ → O–RuEt(CO)₂* + CpH), at about 10^-8 s⁻¹. On ZrO₂ that reaction may have an easier way than the one that is given, so the rate may be too low. Its calculated uptake is at least tenfold faster on Ru(0001) by all 3 methods. Its binding on ZrO₂ has these doubts. D3's coefficients for Ru switch near these structures, by a step of about 0.12 eV for each such atom, so HSE06-D3(BJ)'s values are less sure. Its reaction on ZrO₂ has these doubts. Its rate has the by-product leave before the product takes its settled form. If the two go together, the reaction may last more readily than its rate says, by up to 3.2 decades in r²SCAN+rVV10 at 250 °C.", "r²SCAN+rVV10": 11.7, "rev-vdW-DF2": 11.7, "optB88-vdW": 9.3}, {"member": "RuO₄ [ruthenium tetroxide]", "note": "By r²SCAN+rVV10, on Ru(0001) the precursor binds by 4.8 eV and stays, and is assumed to be taken up at every collision, which is an upper limit, as any barrier on its way in is left out. On ZrO₂ the precursor is taken up by reacting (O–H* + RuO₄ → O–RuO₃(OH)*), at about 10^-2 s⁻¹, or at about 10^4 s⁻¹ if that product, which can fall back, is used up at once. Its calculated uptake is left undecided between the two by r²SCAN+rVV10, but at least tenfold faster on Ru(0001) by rev-vdW-DF2 and optB88-vdW. Its binding on Ru(0001) has these doubts. The search for poses also met a reacted state (RuO₄ → RuO₂* + O* + O*) at about -6.7 eV in r²SCAN+rVV10, below the bound molecule and every product on the surface that is given. No path to it is given, so the molecule may be held more firmly than these values and rates suggest. One of its paths starts from a minimum at about -5.3 eV in r²SCAN+rVV10, which lies below the bound molecule but wasn't counted as whole. A molecule that settles there is held more firmly, and may face higher barriers, than is given. Its binding on ZrO₂ has these doubts. The face has rearranged under the bound molecule, in that 1 of its Zr–O bonds parted. The binding includes that, and no barrier to it was searched for."}]}, {"quantity": "the precursor's binding energy on the first clean surface less that on the second, in eV, which is negative where the first binds it more strongly"}]}